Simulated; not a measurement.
{"formula": "CuMn5O12", "space_group": "C2/m", "property": "a calculation that gave no result", "of": {"calculation": "magnetocrystalline anisotropy", "settings": {"functional": "r2SCAN", "self-consistent": false}}, "method": {"name": "magnetocrystalline anisotropy, for the crystal as relaxed in r²SCAN+U+rVV10 (U = 3 eV on Cu and 1.7 eV on Mn)", "program": "dft"}, "notes": ["The remaining notes are on the crystal's structure and ground state.", "In our tests on ten oxides and oxychlorides of divalent Cu, the gap in r²SCAN with a U missed measured ones by 0.4 eV on average, and was from 1.0 too narrow to 0.4 too wide.", "r²SCAN+U+rVV10 can choose the wrong magnetic order, or give one to a crystal that really has none.", "Where Cu is beyond divalent, the gap and the moments can be false: r²SCAN with a U gave both to LaCuO₃, whose films are paramagnetic metals (Wang et al., arXiv:2504.07369, 2025)."], "caution": "The crystal's structure or ground state is in some doubt; see the notes after the results.", "structure": {"cell": {"a": 4.944, "b": 8.629, "c": 8.902, "beta": 80.04}, "sites": [["Cu", "2a", 0, 0, 0], ["Mn", "2d", 0, 0.5, 0.5], ["Mn", "4g", 0, 0.3314, 0], ["Mn", "4h", 0, 0.1665, 0.5], ["O", "4i", 0.1326, 0, 0.6076], ["O", "4i", 0.2926, 0, 0.1057], ["O", "8j", 0.1327, 0.3335, 0.6078], ["O", "8j", 0.2071, 0.1712, 0.8897]], "relaxed_in": "r²SCAN+U+rVV10 (U = 3 eV on Cu and 1.7 eV on Mn)", "starting_structure": "a calculated one from the Alexandria database"}, "ground_state": {"method": "r²SCAN+U+rVV10", "program": "dft", "energy_above_hull_meV_per_atom": 150, "magnetic_order": "ferrimagnetic", "kind_of_order_is_decided_in_this_method": false}, "notes_on_the_results": {"notes": ["The anisotropy is not settled, since the spins' response to spin–orbit coupling comes out unstable. An unstable response may be the method's fault, or the calculated collinear order may be no minimum.", "The remaining notes are on the crystal's structure and ground state.", "The magnetic order is undecided, since the lowest states are too close to rank with confidence."]}, "run_times": {"this_calculation": ["r²SCAN single point with force-theorem magnetic anisotropy, stopped by an error, 3 runs (18 atoms, 108 k-points, spin-polarised): 35 to 77 s each on 16 vCPUs (AMD EPYC), summing to 2.9 min."]}}